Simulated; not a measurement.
{"formula": "Sr2VO4", "space_group": "Pna2_1", "property": "a calculation that gave no result", "of": {"calculation": "a switching path"}, "method": {"name": "a switching path, for the crystal as relaxed in r²SCAN+U (U = 1 eV on V)", "program": "The DFT code for the ground state"}, "notes": ["The remaining notes are on the crystal's structure and ground state.", "r²SCAN+U can choose the wrong magnetic order, or give one to a crystal that really has none.", "A U can give moments to a compound with one d electron that really has none, as it does the metal SrVO₃, and VO₂, whose ions really pair."], "caution": "The crystal's structure or ground state is in some doubt; see the notes after the results.", "structure": {"cell": {"a": 14.03, "b": 5.805, "c": 10.136}, "sites": [["Sr", "4a", 0.0493, 0.2311, 0], ["Sr", "4a", 0.1205, 0.1903, 0.3569], ["Sr", "4a", 0.1301, 0.7292, 0.778], ["Sr", "4a", 0.2049, 0.6919, 0.1333], ["V", "4a", 0.0283, 0.2754, 0.6471], ["V", "4a", 0.2227, 0.6974, 0.4886], ["O", "4a", 0.0273, 0.4695, 0.2174], ["O", "4a", 0.012, 0.0647, 0.7693], ["O", "4a", 0.046, 0.7837, 0.0047], ["O", "4a", 0.1384, 0.3854, 0.5845], ["O", "4a", 0.1222, 0.8641, 0.5362], ["O", "4a", 0.2089, 0.4501, 0.9251], ["O", "4a", 0.1992, 1.14, 0.1315], ["O", "4a", 0.2426, 0.5074, 0.3535]], "relaxed_in": "r²SCAN+U (U = 1 eV on V)", "starting_structure": "a calculated one from the Materials Project"}, "ground_state": {"method": "r²SCAN+U", "program": "dft", "energy_above_hull_meV_per_atom": 8, "magnetic_order": "antiferromagnetic"}, "notes_on_the_results": {"notes": ["The polarisation would be the change from a reference, a non-polar structure halfway to the reversed crystal, and each one that DFT was given couldn't be relaxed, or changed too far as it relaxed. The search found only far references, which take a large shear, or a shift of over 1.2 Å for some atom or 0.56 Å as a root mean square. A real crystal may well not switch by so long a route. Of four far references that were found, DFT was given only the one that a learned potential, PET-OMat, chose after relaxing each itself. No value here is the potential's.", "The remaining notes are on the crystal's structure and ground state.", "The crystal's relaxation moved far from the starting structure.", "Another structure of this formula, a measured one (COD 1008477) in space group I4/mmm, lies 8 meV per atom below the crystal."]}, "run_times": {"this_calculation": ["The learned potential PET-OMat, screening of polarisation-switching paths (56 atoms, 4 paths): 1.8 min on 4 vCPUs (AMD EPYC).", "r²SCAN+U relaxation, 4 runs (56 atoms, 12 k-points, spin-polarised): from 45 s (2 steps) to 6.0 min (28 steps) on 16 vCPUs (AMD EPYC), summing to 13 min.", "r²SCAN+U single point, 2 runs (56 atoms, 54 k-points, spin-polarised): 1.7 to 5.7 min each on 16 vCPUs (AMD EPYC).", "Together these used 5.5 vCPU-hours."]}}